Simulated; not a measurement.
{"formula": "Fr2VSeS2", "space_group": "C2/m", "property": "relaxed structure and formation energy", "method": {"name": "r²SCAN+rVV10", "program": "dft", "known_error": "On compounds with a large volume per atom in our tests, it missed measured formation enthalpies by 0.06 eV per atom and volumes by 1.7% on average."}, "notes": ["DFT took every step of the relaxation. No distortion of lower symmetry was looked for, except any that an order of spins or orbitals brings, so the crystal may be unstable against one.", "The values with spin–orbit coupling rest on a further run, with no atom moved. All the others leave it out.", "The hull is built from a list of measured and predicted phases of these elements, in the same method. Most of those were relaxed by a learned potential and then loosely by DFT, which in a few left the potential's cell as it was.", "A label such as Fr1 counts that element's sites, in the structure's order.", "Our list of phases has no other structure of this formula, so none was compared.", "Nearly all the compounds of Fr from which the hull is built are copies of like elements' compounds, so a missing competing phase is likelier than usual.", "Francium has no stable isotope, so this crystal is radioactive."], "caution": "Some of these results are doubtful; see the notes after them.", "structure": {"cell": {"a": 14.035, "b": 7.369, "c": 10.161, "beta": 125.86}, "sites": [["Fr", "4i", 0.073, 0, 0.3528], ["Fr", "4i", 0.2814, 0, 0.174], ["V", "4i", 0.3995, 0, 0.8432], ["Se", "4i", 0.3972, 0, 0.617], ["S", "4g", 0, 0.2612, 0], ["S", "4i", 0.225, 0, 0.782]], "relaxed_in": "r²SCAN+rVV10", "before_relaxation": {"source": "a guess, made by putting other elements into another crystal's structure, with its cell estimated from like compounds, by learned potentials and a fit to DFT's volumes", "space_group": "C2/m", "cell": {"a": 14.397, "b": 7.467, "c": 10.429, "beta": 126.51}, "sites": [["Fr", "4i", 0.075, 0, 0.3523], ["Fr", "4i", 0.2884, 0, 0.1792], ["V", "4i", 0.3968, 0, 0.8424], ["Se", "4i", 0.3937, 0, 0.6182], ["S", "4g", 0, 0.2608, 0], ["S", "4i", 0.2236, 0, 0.783]]}}, "values": {"formation_energy_eV_per_atom": -1.345, "energy_above_hull_meV_per_atom": 4, "band_gap_eV": 0.95, "gap_is_direct": false, "least_direct_gap_eV": 1.0, "density_g_per_cm3": 4.99, "volume_Å3_per_atom": 35.49, "magnetic_order": "none", "list_of_orders": [{"order": "no moments", "energy_meV_per_magnetic_atom": 0}, {"order": "parallel spins (0.9 μB on V)", "energy_meV_per_magnetic_atom": 188}], "formation_energy_with_spin_orbit_eV_per_atom": -1.347, "band_gap_with_spin_orbit_eV": 0.95, "least_direct_gap_with_spin_orbit_eV": 1.0, "dimensions_of_bonding": 3, "is_polar": false, "nearest_neighbours_Å": {"V–S": 2.14, "V–Se": 2.28, "Fr–S": 3.56}, "neighbours": {"Fr1": "4 S (2 at 3.56 and 2 at 3.65 Å) and 3 Se (1 at 3.69 and 2 at 3.70 Å)", "Fr2": "5 S (1 at 3.58, 2 at 3.72 and 2 at 3.77 Å) and 2 Se at 3.69 and 3.79 Å", "V": "3 S (1 at 2.14 and 2 at 2.23 Å), 1 Se at 2.28 Å and 1 V at 2.75 Å [VS₃Se tetrahedron, angles 104 to 112°]", "Se": "1 V at 2.28 Å and 5 Fr (2 at 3.69, 2 at 3.70 and 1 at 3.79 Å)", "S1": "2 V at 2.23 Å (76° apart) and 4 Fr (2 at 3.65 and 2 at 3.77 Å)", "S2": "1 V at 2.14 Å and 5 Fr (2 at 3.56, 1 at 3.58 and 2 at 3.72 Å)"}, "lowest_mixture_of_other_formulas": [{"formula": "Fr3VS4", "space_group": "Pnma", "share_of_atoms": 0.556, "formation_energy_eV_per_atom": -1.396, "structure_is_by_analogy": true}, {"formula": "Fr3VSe4", "space_group": "Pnma", "share_of_atoms": 0.333, "formation_energy_eV_per_atom": -1.274, "structure_is_by_analogy": true}, {"formula": "VS", "space_group": "P6_3/mmc", "share_of_atoms": 0.111, "formation_energy_eV_per_atom": -1.338, "structure_is_from": "the Materials Project"}], "energy_above_that_mixture_meV_per_atom": 4}, "notes_on_the_results": {"notes": ["Through its 1 Se and 3 S, V shares an edge with 1 V. That count leaves out Fr.", "The formation energy is relative to bcc Fr (a calculated form, as the solid has never been made), bcc V, trigonal Se and orthorhombic S₈.", "The relaxed crystal is itself among the listed phases, one built by analogy with a form of Cs₂VSeS₂.", "This is the lowest state found from three collinear starts. The list's distances and energies, per V, are from rougher runs with fewer k-points, on the structure relaxed from parallel spins. In the list, the state at +188 is a metal.", "The band gap is indirect, from the zone-boundary point k = (0.5, 0.5, −0.5) to a point near k = (0, 0.17, 0). The least direct gap lies at a point near k = (0.02, 0.44, −0.01). Here k is in the reciprocal axes of the conventional cell.", "At its size, the gap in r²SCAN+rVV10 is typically 20 to 40% too narrow, by our tests, and can be under half the real one."]}, "run_times": {"relaxation_and_ground_state": ["r²SCAN+rVV10 single point, 3 runs (12 atoms): from 37 s (48 k-points, light settings) to 2.3 min (24 k-points, spin-polarised) on 4 vCPUs (Intel Xeon), summing to 4.1 min.", "r²SCAN+rVV10 single point, 3 runs (12 atoms): from 27 s to 68 s (both of those: 48 k-points, spin-polarised, light settings) on 16 vCPUs, summing to 2.3 min.", "r²SCAN+rVV10 relaxation, 3 runs (12 atoms): from 67 s (100 k-points, 2 steps) to 4.3 min (45 k-points, spin-polarised, 9 steps) on 16 vCPUs, summing to 9.6 min.", "r²SCAN+rVV10 single point with band energies, 2 runs (12 atoms, 60 k-points): 26 s (bands at 107 k-points) and 26 s (bands at 63 k-points) on 16 vCPUs.", "r²SCAN+rVV10+SOC single point with band energies (12 atoms, 36 k-points, bands at 12 k-points): 2.0 min on 16 vCPUs (Intel Xeon).", "Together these used 4.2 vCPU-hours."]}}